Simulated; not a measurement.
{"formula": "CsPaF6", "space_group": "R-3", "property": "spin–orbit splittings at the band edges", "method": {"name": "r²SCAN with spin–orbit coupling", "program": "dft", "known_error": "In our tests on 11 semiconductors with no atom heavier than tellurium, r²SCAN's split-off energies were typically 5% under the measured ones (in Carrier and Wei, arXiv:cond-mat/0403409), while its gaps are usually too narrow, and its spin splittings have had only one test against measurement (Sakano et al., arXiv:1205.3005)."}, "notes": ["The bands, and so the gap, were made self-consistent with spin–orbit coupling, with no atom moved.", "The crystal has an inversion, which with time reversal keeps every level twofold, so no band's spins are split.", "Coordinates of k are in the reciprocal axes of the conventional cell.", "The remaining notes are on the crystal's structure and ground state.", "Few compounds of Pa have been made, so a missing competing phase is likelier than usual.", "Where empty 5f levels set the gap, that in r²SCAN can be far narrower than a hybrid functional's, and we haven't tested it against measurement.", "With spin–orbit coupling a gap in r²SCAN is usually too narrow, so it needn't be nearer the real one than the gap without."], "structure": {"cell": {"a": 8.014, "c": 8.331}, "sites": [["Cs", "3a", 0, 0, 0], ["Pa", "3b", 0, 0, 0.5], ["F", "18f", 0.0439, 0.2274, 0.653]], "relaxed_in": "r²SCAN", "starting_structure": "a guess, made by putting other elements into another crystal's structure, and relaxing or resizing it with learned potentials"}, "values": {"r²SCAN_gap_without_the_coupling_eV": 4.87, "r²SCAN_gap_with_the_coupling_eV": 4.58, "valence_top_at": "zone-boundary point k = (0.5, 0.5, 0)", "conduction_bottom_at": "zone-boundary point k = (0, 1, 0.5)", "valence_spin_splitting_meV": 0, "valence_spin_splitting_coefficient_α_eV_Å": 0, "conduction_spin_splitting_meV": 0, "conduction_spin_splitting_coefficient_α_eV_Å": 0}, "ground_state": {"method": "r²SCAN", "program": "dft", "energy_above_hull_meV_per_atom": 35, "magnetic_order": "none"}, "notes_on_the_results": {"notes": ["Without the coupling, the valence edge at the zone-boundary point k = (0.5, 0.5, 0) has three levels within 431 meV. With it, the second pair of levels there lies 251 meV lower than the first, and the third 860 meV lower. The closest fit to one threefold level has a split-off energy of 667 meV. That doesn't count as a value, since levels so far apart may be unrelated, and fit by chance.", "Without the coupling, the conduction edge isn't a threefold level that lies clear of the other bands, so it gets no split-off energy.", "The remaining notes are on the crystal's structure and ground state.", "The crystal lies 35 meV per atom above another structure of this formula, one from our own calculations in space group Cmme."]}, "run_times": {"this_property": ["r²SCAN+SOC single point with band energies (8 atoms, 81 k-points, with a search for the band edges over many further k-points): 8 s on 16 vCPUs (Intel Xeon)."]}}